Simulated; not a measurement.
{"formula": "Ru2VSi", "space_group": "Fm-3m", "property": "relaxed structure and ground state", "method": {"name": "rev-vdW-DF2", "program": "VASP 6.6.1", "in_general": "The crystal is relaxed with density functional theory in VASP, a plane-wave PAW code, using rev-vdW-DF2, a nonlocal van der Waals functional, with spin. DFT starts from a learned potential's guess (PET-MAD or PET-OMat) where that lies near the starting structure, and from the starting structure too where the guess goes far. A few collinear magnetic orders are tried wherever a moment survives, and the relaxation keeps the starting symmetry unless such an order lowers it. All this is at 0 K, for perfectly ordered crystals, without zero-point energy, spin–orbit coupling or a Hubbard U. VASP gives the energies, forces and stresses, and our own optimiser moves the atoms and the cell, with the stress corrected for the finite cutoff.", "caveats": ["This functional's exchange is a GGA's, which makes a magnetic insulator's gap far too narrow, or closes it. In our test rev-vdW-DF2 gave NiCl₂ 1.0 eV, where HSE06 gave 4.2."]}, "notes": ["This functional's exchange is a GGA's, which makes a magnetic insulator's gap far too narrow, or closes it. In our test rev-vdW-DF2 gave NiCl₂ 1.0 eV, where HSE06 gave 4.2."], "structure": {"cell": {"a": 5.908}, "sites": [["Ru", "8c", 0.25, 0.25, 0.25], ["V", "4a", 0, 0, 0], ["Si", "4b", 0.5, 0.5, 0.5]], "relaxed_in": "rev-vdW-DF2", "starting_structure": "a calculated one from the Materials Project", "before_relaxation": {"space_group": "Fm-3m", "cell": {"a": 5.907}, "sites": [["Ru", "8c", 0.25, 0.25, 0.25], ["V", "4a", 0, 0, 0], ["Si", "4b", 0.5, 0.5, 0.5]]}}, "values": {"volume_Å3_per_atom": 12.89, "density_g_per_cm3": 9.06, "formation_energy_eV_per_atom": -0.536, "band_gap_eV": 0.0, "magnetic_order": "antiferromagnetic", "net_spin_moment_μB_per_formula_unit": 0.0, "largest_atomic_spin_moment_μB": 0.78}, "notes_on_the_results": {"notes": ["Relaxed Ru₂VSi: space group Fm-3m, 4 atoms in the primitive cell, 12.89 Å³ per atom, 9.06 g/cm³", "Neighbours: Ru has 4 Si at 2.56 Å, 4 V at 2.56 Å and 6 Ru at 2.95 Å. V has 8 Ru at 2.56 Å and 6 Si at 2.95 Å. Si has 8 Ru at 2.56 Å and 6 V at 2.95 Å.", "Formation energy: −0.536 eV per atom, from hcp Ru (space group P6_3/mmc), bcc V (space group Im-3m) and Si (space group Fd-3m).", "Magnetism: antiferromagnetic, with no net moment. Spins are opposed in 2/3 of the V–V pairs at 4.18 Å and in none at 5.91 Å. The spins form alternating (100) layers, 3.0 Å apart. The moments within atomic spheres, whose radii are about 0.4 of each atom's shortest bond and so grow with it, are V ±0.78 μB.", "This is the lowest state found from five collinear starts. On the structure relaxed from parallel spins, rougher runs with fewer k-points give the states these energies in meV per V, by the share of V–V pairs that are opposed: this order (2/3 at 4.18 Å and none at 5.91 Å), −11.7; half at 4.18 Å and all at 5.91 Å, −0.2; parallel, 0; 2/3 at 4.18 Å and 1/3 at 5.91 Å, +2.2. With each relaxed and with the full k-points, this state lies 11.0 meV per V below parallel spins. The list leaves out the state without moments, which lies at +42.", "Band gap (rev-vdW-DF2): none, so it is a metal. The density of states at the Fermi level, averaged over about 0.1 eV, is 0.59 per eV per atom."]}, "run_times": {"this_calculation": ["The learned potential PET-OMat, first guess at the structure, which DFT may not use (4 atoms): 7 s on 4 vCPUs (Intel Xeon).", "VASP, rev-vdW-DF2 single point, 8 runs: from 18 s (4 atoms, 432 k-points, light settings) to 4.6 min (8 atoms, 1,372 k-points, spin-polarised) on 16 vCPUs, summing to 11 min.", "VASP, rev-vdW-DF2 single point (16 atoms, 128 k-points, spin-polarised, light settings): 4.3 min on 32 vCPUs (AMD EPYC).", "The learned potential PET-OMat, finite-difference Hessian to precondition DFT's relaxation, 3 runs: from 11 s (4 atoms) to 12 s (8 atoms) on 4 vCPUs (Intel Xeon), summing to 35 s.", "VASP, rev-vdW-DF2 relaxation, 4 runs (spin-polarised): from 95 s (4 atoms, 7×7×7 k-mesh, 3 steps) to 13 min (8 atoms, 1,372 k-points, 4 steps) on 16 vCPUs (Intel Xeon), summing to 21 min.", "VASP, rev-vdW-DF2 single point with band energies (8 atoms, 1,372 k-points, bands at 123 k-points, spin-polarised): 6.6 min on 16 vCPUs (AMD EPYC).", "Together these used 12 vCPU-hours."]}}